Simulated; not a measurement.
{"material": "amorphous Ba₀.₆In₀.₄O₁.₂ on 4H-SiC", "family": "amorphous insulators on GaN and silicon carbide", "design": {"channel": "4H-SiC", "host": "Ba", "guest": "In", "share": 0.4, "nitrogen": 0}, "what": "one periodic stack of amorphous Ba₀.₆In₀.₄O₁.₂ and 4H-SiC(0001), with two interfaces", "formula": "Ba24In16C120H24O60Si120", "method": "Quenched from the melt with the learned potential PET-MAD, and partly relaxed in r²SCAN with the channel's inner planes held. The barriers use this stack's line-up, HSE06 edges for the channel, and dielectric-dependent PBE0 edges for the vibrating glass. The channel is two mirrored halves, whose backs are capped with hydrogen and face each other across a gap.", "check_against_measurements": {"summary": "Barriers for holes were compared with 18 photoemission values from three groups, mostly of simple oxides on GaN. A change of insulator within one group's values was 0.63 eV off, against 1.03 eV for predicting no change, but among the metal oxides alone it was hardly better than predicting no change. Barriers for electrons failed the same check (1.6 eV off, no better than no change), and oxynitrides, the interface's own dipole and the other properties are unchecked.", "properties": {"barrier for holes": {"bar": "missed, with an error in a change of 0.63 eV, where 0.5 was allowed and predicting no change gives 1.03", "least_change_taken_as_resolved": "0.65 eV"}}, "failed": {"barrier for electrons": "an error in a change of 1.63 eV, against a bar of 0.50 and 1.60 for predicting no change"}}, "known_limit": "Against 12 measured cases on GaN and SiC, ten of this method's conduction edges were within about 0.8 eV, as often high as low. MgO's was about 3 eV too low, and that of an oxide of Al and Ti 1.5 eV too high. So a change in the barrier for electrons between insulators was no better than predicting none.", "caveats": ["By our own rule, a cell is partly crystallised if its cations' strongest Bragg peak is over half a perfect crystal's. Glassy ones have 0.15 to 0.4 of it, and some lie between.", "The hybrid's gaps of these glasses can miss those of real films by about 2 eV either way. Silica's is 9.9 eV against a measured 8.9 (Afanas'ev and Stesmans, 2000), and MgO's barriers on GaN are 2.3 eV for holes and 0.1 for electrons, against a measured 1.2 and 2.8 (Supardan and colleagues, 2019)."], "quench_ps": 13.8, "partly_crystallised": false, "strongest_bragg_peak_of_the_cations": 0.299, "barriers_ev": {"electrons": -1.237, "holes": 1.808}, "r2scan_gap_at_one_k_point_ev": 0.016, "largest_force_left_ev_angstrom": 0.248, "structure_from_learned_potential": {"lattice_angstrom": [[9.228, 5.328, 0.0], [-9.228, 5.328, 0.0], [0.0, 0.0, 48.966]], "sites_fractional": [["Si", 0.9987, 0.5012, 0.5605], ["Si", 0.1611, 0.8372, 0.5604], ["Si", 0.0007, 0.0065, 0.56], ["Si", 0.1669, 0.3364, 0.5607], ["Si", 0.3308, 0.6693, 0.561], ["Si", 0.3348, 0.1667, 0.5598], ["Si", 0.4995, 0.4984, 0.5603], ["Si", 0.6667, 0.8336, 0.5609], ["Si", 0.4983, 0.9972, 0.5603], ["Si", 0.6655, 0.3288, 0.5603], ["Si", 0.8293, 0.662, 0.5602], ["Si", 0.8294, 0.1652, 0.5585], ["C", 0.1643, 0.6687, 0.5474], ["C", 0.3326, 0.9993, 0.547], ["C", 0.1692, 0.1707, 0.547], ["C", 0.3335, 0.5019, 0.5477], ["C", 0.4998, 0.8324, 0.5473], ["C", 0.5012, 0.3337, 0.5469], ["C", 0.665, 0.6661, 0.5474], ["C", 0.8312, 0.9996, 0.5465], ["C", 0.663, 0.1642, 0.5463], ["C", 0.8314, 0.4975, 0.547], ["C", 0.9939, 0.8335, 0.5471], ["C", 0.9993, 0.334, 0.5471], ["Si", 0.1662, 0.6671, 0.5089], ["Si", 0.3333, 0.9997, 0.5087], ["Si", 0.1672, 0.1676, 0.5086], ["Si", 0.3334, 0.5003, 0.5089], ["Si", 0.5, 0.8331, 0.5088], ["Si", 0.5003, 0.3335, 0.5086], ["Si", 0.6664, 0.6668, 0.5088], ["Si", 0.8326, 0.9994, 0.5084], ["Si", 0.6656, 0.1661, 0.5083], ["Si", 0.833, 0.4995, 0.5086], ["Si", 0.9986, 0.8331, 0.5087], ["Si", 0.0002, 0.3336, 0.5086], ["C", 0.1667, 0.5, 0.4955], ["C", 0.3333, 0.8333, 0.4955], ["C", 0.1667, 1.0, 0.4955], ["C", 0.3333, 0.3333, 0.4955], ["C", 0.5, 0.6667, 0.4955], ["C", 0.5, 0.1667, 0.4955], ["C", 0.6667, 0.5, 0.4955], ["C", 0.8333, 0.8333, 0.4955], ["C", 0.6667, 1.0, 0.4955], ["C", 0.8333, 0.3333, 0.4955], ["C", 0.0, 0.6667, 0.4955], ["C", 0.0, 0.1667, 0.4955], ["Si", 0.1667, 0.5, 0.4568], ["Si", 0.3333, 0.8333, 0.4568], ["Si", 0.1667, 1.0, 0.4568], ["Si", 0.3333, 0.3333, 0.4568], ["Si", 0.5, 0.6667, 0.4568], ["Si", 0.5, 0.1667, 0.4568], ["Si", 0.6667, 0.5, 0.4568], ["Si", 0.8333, 0.8333, 0.4568], ["Si", 0.6667, 1.0, 0.4568], ["Si", 0.8333, 0.3333, 0.4568], ["Si", 0.0, 0.6667, 0.4568], ["Si", 0.0, 0.1667, 0.4568], ["C", 0.1667, 0.6667, 0.4439], ["C", 0.3333, 0.0, 0.4439], ["C", 0.1667, 0.1667, 0.4439], ["C", 0.3333, 0.5, 0.4439], ["C", 0.5, 0.8333, 0.4439], ["C", 0.5, 0.3333, 0.4439], ["C", 0.6667, 0.6667, 0.4439], ["C", 0.8333, 0.0, 0.4439], ["C", 0.6667, 0.1667, 0.4439], ["C", 0.8333, 0.5, 0.4439], ["C", 0.0, 0.8333, 0.4439], ["C", 0.0, 0.3333, 0.4439], ["Si", 0.1667, 0.6667, 0.4054], ["Si", 0.3333, 0.0, 0.4054], ["Si", 0.1667, 0.1667, 0.4054], ["Si", 0.3333, 0.5, 0.4054], ["Si", 0.5, 0.8333, 0.4054], ["Si", 0.5, 0.3333, 0.4054], ["Si", 0.6667, 0.6667, 0.4054], ["Si", 0.8333, 0.0, 0.4054], ["Si", 0.6667, 0.1667, 0.4054], ["Si", 0.8333, 0.5, 0.4054], ["Si", 0.0, 0.8333, 0.4054], ["Si", 0.0, 0.3333, 0.4054], ["C", 1.0, 0.5, 0.3926], ["C", 0.1667, 0.8333, 0.3926], ["C", 0.0, 0.0, 0.3926], ["C", 0.1667, 0.3333, 0.3926], ["C", 0.3333, 0.6667, 0.3926], ["C", 0.3333, 0.1667, 0.3926], ["C", 0.5, 0.5, 0.3926], ["C", 0.6667, 0.8333, 0.3926], ["C", 0.5, 1.0, 0.3926], ["C", 0.6667, 0.3333, 0.3926], ["C", 0.8333, 0.6667, 0.3926], ["C", 0.8333, 0.1667, 0.3926], ["Si", 1.0, 0.5, 0.354], ["Si", 0.1667, 0.8333, 0.354], ["Si", 0.0, 0.0, 0.354], ["Si", 0.1667, 0.3333, 0.354], ["Si", 0.3333, 0.6667, 0.354], ["Si", 0.3333, 0.1667, 0.354], ["Si", 0.5, 0.5, 0.354], ["Si", 0.6667, 0.8333, 0.354], ["Si", 0.5, 1.0, 0.354], ["Si", 0.6667, 0.3333, 0.354], ["Si", 0.8333, 0.6667, 0.354], ["Si", 0.8333, 0.1667, 0.354], ["C", 0.1667, 0.6667, 0.3411], ["C", 0.3333, 0.0, 0.3411], ["C", 0.1667, 0.1667, 0.3411], ["C", 0.3333, 0.5, 0.3411], ["C", 0.5, 0.8333, 0.3411], ["C", 0.5, 0.3333, 0.3411], ["C", 0.6667, 0.6667, 0.3411], ["C", 0.8333, 0.0, 0.3411], ["C", 0.6667, 0.1667, 0.3411], ["C", 0.8333, 0.5, 0.3411], ["C", 0.0, 0.8333, 0.3411], ["C", 0.0, 0.3333, 0.3411], ["H", 0.1667, 0.6667, 0.3192], ["H", 0.3333, 0.0, 0.3192], ["H", 0.1667, 0.1667, 0.3192], ["H", 0.3333, 0.5, 0.3192], ["H", 0.5, 0.8333, 0.3192], ["H", 0.5, 0.3333, 0.3192], ["H", 0.6667, 0.6667, 0.3192], ["H", 0.8333, 0.0, 0.3192], ["H", 0.6667, 0.1667, 0.3192], ["H", 0.8333, 0.5, 0.3192], ["H", 0.0, 0.8333, 0.3192], ["H", 0.0, 0.3333, 0.3192], ["Si", 0.9962, 0.4988, 0.9997], ["Si", 0.1646, 0.8273, 0.0006], ["Si", 0.0029, 0.9995, 0.9987], ["Si", 0.172, 0.3388, 0.9976], ["Si", 0.3341, 0.6684, 0.9997], ["Si", 0.3346, 0.1694, 0.9989], ["Si", 0.5061, 0.5062, 1.0], ["Si", 0.6653, 0.8357, 0.9994], ["Si", 0.5019, 0.0023, 0.0003], ["Si", 0.6642, 0.3319, 0.0011], ["Si", 0.8349, 0.6696, 0.0005], ["Si", 0.8376, 0.1674, 0.0006], ["C", 0.1651, 0.663, 0.0134], ["C", 0.3332, 0.0005, 0.0123], ["C", 0.1679, 0.1691, 0.0119], ["C", 0.3363, 0.5027, 0.0125], ["C", 0.4998, 0.8355, 0.0132], ["C", 0.4995, 0.3341, 0.013], ["C", 0.6699, 0.6721, 0.0134], ["C", 0.8356, 0.9996, 0.0126], ["C", 0.6686, 0.1674, 0.0133], ["C", 0.8308, 0.4999, 0.0132], ["C", 0.0017, 0.8343, 0.0133], ["C", 0.0033, 0.3354, 0.0125], ["Si", 0.1663, 0.6657, 0.0513], ["Si", 0.3331, 0.0002, 0.0509], ["Si", 0.1668, 0.1673, 0.0505], ["Si", 0.3334, 0.5001, 0.0508], ["Si", 0.4999, 0.8335, 0.0513], ["Si", 0.4994, 0.3333, 0.0512], ["Si", 0.6672, 0.6679, 0.0513], ["Si", 0.834, 0.9996, 0.051], ["Si", 0.667, 0.1667, 0.0515], ["Si", 0.8329, 0.5, 0.0514], ["Si", 0.0002, 0.8338, 0.0513], ["Si", 0.0013, 0.3339, 0.0509], ["C", 0.1667, 0.5, 0.0642], ["C", 0.3333, 0.8333, 0.0642], ["C", 0.1667, 1.0, 0.0642], ["C", 0.3333, 0.3333, 0.0642], ["C", 0.5, 0.6667, 0.0642], ["C", 0.5, 0.1667, 0.0642], ["C", 0.6667, 0.5, 0.0642], ["C", 0.8333, 0.8333, 0.0642], ["C", 0.6667, 1.0, 0.0642], ["C", 0.8333, 0.3333, 0.0642], ["C", 0.0, 0.6667, 0.0642], ["C", 0.0, 0.1667, 0.0642], ["Si", 0.1667, 0.5, 0.1028], ["Si", 0.3333, 0.8333, 0.1028], ["Si", 0.1667, 1.0, 0.1028], ["Si", 0.3333, 0.3333, 0.1028], ["Si", 0.5, 0.6667, 0.1028], ["Si", 0.5, 0.1667, 0.1028], ["Si", 0.6667, 0.5, 0.1028], ["Si", 0.8333, 0.8333, 0.1028], ["Si", 0.6667, 1.0, 0.1028], ["Si", 0.8333, 0.3333, 0.1028], ["Si", 0.0, 0.6667, 0.1028], ["Si", 0.0, 0.1667, 0.1028], ["C", 0.1667, 0.6667, 0.1157], ["C", 0.3333, 0.0, 0.1157], ["C", 0.1667, 0.1667, 0.1157], ["C", 0.3333, 0.5, 0.1157], ["C", 0.5, 0.8333, 0.1157], ["C", 0.5, 0.3333, 0.1157], ["C", 0.6667, 0.6667, 0.1157], ["C", 0.8333, 0.0, 0.1157], ["C", 0.6667, 0.1667, 0.1157], ["C", 0.8333, 0.5, 0.1157], ["C", 0.0, 0.8333, 0.1157], ["C", 0.0, 0.3333, 0.1157], ["Si", 0.1667, 0.6667, 0.1543], ["Si", 0.3333, 0.0, 0.1543], ["Si", 0.1667, 0.1667, 0.1543], ["Si", 0.3333, 0.5, 0.1543], ["Si", 0.5, 0.8333, 0.1543], ["Si", 0.5, 0.3333, 0.1543], ["Si", 0.6667, 0.6667, 0.1543], ["Si", 0.8333, 0.0, 0.1543], ["Si", 0.6667, 0.1667, 0.1543], ["Si", 0.8333, 0.5, 0.1543], ["Si", 0.0, 0.8333, 0.1543], ["Si", 0.0, 0.3333, 0.1543], ["C", 1.0, 0.5, 0.167], ["C", 0.1667, 0.8333, 0.167], ["C", 0.0, 0.0, 0.167], ["C", 0.1667, 0.3333, 0.167], ["C", 0.3333, 0.6667, 0.167], ["C", 0.3333, 0.1667, 0.167], ["C", 0.5, 0.5, 0.167], ["C", 0.6667, 0.8333, 0.167], ["C", 0.5, 1.0, 0.167], ["C", 0.6667, 0.3333, 0.167], ["C", 0.8333, 0.6667, 0.167], ["C", 0.8333, 0.1667, 0.167], ["Si", 1.0, 0.5, 0.2057], ["Si", 0.1667, 0.8333, 0.2057], ["Si", 0.0, 0.0, 0.2057], ["Si", 0.1667, 0.3333, 0.2057], ["Si", 0.3333, 0.6667, 0.2057], ["Si", 0.3333, 0.1667, 0.2057], ["Si", 0.5, 0.5, 0.2057], ["Si", 0.6667, 0.8333, 0.2057], ["Si", 0.5, 1.0, 0.2057], ["Si", 0.6667, 0.3333, 0.2057], ["Si", 0.8333, 0.6667, 0.2057], ["Si", 0.8333, 0.1667, 0.2057], ["C", 0.1667, 0.6667, 0.2186], ["C", 0.3333, 0.0, 0.2186], ["C", 0.1667, 0.1667, 0.2186], ["C", 0.3333, 0.5, 0.2186], ["C", 0.5, 0.8333, 0.2186], ["C", 0.5, 0.3333, 0.2186], ["C", 0.6667, 0.6667, 0.2186], ["C", 0.8333, 0.0, 0.2186], ["C", 0.6667, 0.1667, 0.2186], ["C", 0.8333, 0.5, 0.2186], ["C", 0.0, 0.8333, 0.2186], ["C", 0.0, 0.3333, 0.2186], ["H", 0.1667, 0.6667, 0.2404], ["H", 0.3333, 0.0, 0.2404], ["H", 0.1667, 0.1667, 0.2404], ["H", 0.3333, 0.5, 0.2404], ["H", 0.5, 0.8333, 0.2404], ["H", 0.5, 0.3333, 0.2404], ["H", 0.6667, 0.6667, 0.2404], ["H", 0.8333, 0.0, 0.2404], ["H", 0.6667, 0.1667, 0.2404], ["H", 0.8333, 0.5, 0.2404], ["H", 0.0, 0.8333, 0.2404], ["H", 0.0, 0.3333, 0.2404], ["O", 0.6774, 0.8729, 0.8601], ["O", 0.5279, 0.5183, 0.9678], ["In", 0.8029, 0.4957, 0.9437], ["O", 0.2673, 0.3748, 0.6727], ["O", 0.2551, 0.9894, 0.6505], ["O", 0.8393, 0.6721, 0.9673], ["O", 0.6547, 0.8405, 0.9664], ["O", 0.7308, 0.5867, 0.6573], ["In", 0.8946, 0.6954, 0.8004], ["Ba", 0.201, 0.1936, 0.6301], ["O", 0.9971, 0.4997, 0.5939], ["O", 0.3424, 0.1693, 0.5929], ["In", 0.7188, 0.7455, 0.6813], ["In", 0.2282, 0.9023, 0.8828], ["Ba", 0.217, 0.2936, 0.8466], ["In", 0.4853, 0.8413, 0.9405], ["Ba", 0.0156, 0.6946, 0.7297], ["O", 0.9786, 0.4959, 0.9668], ["O", 0.9757, 0.1551, 0.874], ["O", 0.2438, 0.0575, 0.8536], ["O", 0.664, 0.832, 0.6504], ["O", 0.6746, 0.0111, 0.9159], ["In", 0.2093, 0.9823, 0.9439], ["O", 0.2035, 0.6327, 0.7094], ["O", 0.8415, 0.1655, 0.9676], ["In", 0.1315, 0.4457, 0.6868], ["In", 0.6545, 0.4696, 0.618], ["O", 0.4404, 0.6708, 0.9131], ["Ba", 0.1673, 0.7138, 0.6274], ["O", 0.8147, 0.2981, 0.7685], ["O", 0.7316, 0.2185, 0.8493], ["O", 0.6929, 0.5341, 0.9129], ["O", 0.3859, 0.6971, 0.7858], ["O", 0.6621, 0.3157, 0.5937], ["Ba", 0.0114, 0.1754, 0.9301], ["O", 0.1675, 0.3474, 0.5943], ["O", 0.3876, 0.5638, 0.8478], ["O", 0.3296, 0.8987, 0.9199], ["In", 0.696, 0.0027, 0.6216], ["Ba", 0.4826, 0.3895, 0.6944], ["In", 0.4442, 0.1043, 0.6218], ["Ba", 0.7823, 0.7936, 0.9291], ["O", 0.5025, 0.494, 0.5939], ["In", 0.4629, 0.7392, 0.8734], ["O", 0.9153, 0.9145, 0.8069], ["O", 0.9923, 0.2738, 0.7141], ["Ba", 0.1727, 0.0461, 0.7755], ["O", 0.3542, 0.8378, 0.8569], ["O", 0.0089, 0.9932, 0.9654], ["O", 0.726, 0.6436, 0.7682], ["Ba", 0.5933, 0.7129, 0.8113], ["O", 0.8174, 0.6434, 0.5937], ["O", 0.311, 0.2798, 0.7387], ["O", 0.1263, 0.3201, 0.8019], ["O", 0.0322, 0.4625, 0.6518], ["Ba", 0.442, 0.6138, 0.6294], ["O", 0.5159, 0.3015, 0.6448], ["In", 0.7178, 0.7901, 0.742], ["O", 0.5687, 0.65, 0.7127], ["In", 0.9864, 0.3267, 0.6158], ["Ba", 0.4704, 0.0818, 0.8324], ["O", 0.8306, 0.3466, 0.9175], ["O", 0.5701, 0.0511, 0.6477], ["O", 0.8797, 0.8491, 0.7112], ["O", 0.158, 0.8091, 0.9678], ["Ba", 0.954, 0.9077, 0.8584], ["Ba", 0.8631, 0.1516, 0.8037], ["O", 0.1003, 0.7632, 0.7802], ["Ba", 0.7571, 0.2862, 0.6673], ["O", 0.6571, 0.3209, 0.9673], ["Ba", 0.1173, 0.1005, 0.7035], ["Ba", 0.1895, 0.6327, 0.8187], ["Ba", 0.4169, 0.4036, 0.9289], ["Ba", 0.1503, 0.6089, 0.928], ["O", 0.3272, 0.6746, 0.594], ["O", 0.7086, 0.9722, 0.7534], ["O", 0.215, 0.9432, 0.7246], ["In", 0.7576, 0.0866, 0.8759], ["O", 0.0059, 0.0287, 0.5924], ["O", 0.3387, 0.1716, 0.9654], ["O", 0.8211, 0.1663, 0.5916], ["O", 0.6202, 0.1839, 0.7144], ["In", 0.6908, 0.1733, 0.9427], ["Ba", 0.3863, 0.9354, 0.6873], ["Ba", 0.594, 0.3315, 0.7604], ["O", 0.5043, 0.9935, 0.5938], ["O", 0.1475, 0.849, 0.5927], ["Ba", 0.9091, 0.8452, 0.6252], ["O", 0.117, 0.0002, 0.9091], ["O", 0.3348, 0.6779, 0.9668], ["In", 0.7928, 0.1795, 0.734], ["O", 0.1809, 0.3481, 0.9646], ["O", 0.4279, 0.1039, 0.7845], ["Ba", 0.4067, 0.8952, 0.7562], ["O", 0.039, 0.6999, 0.882], ["Ba", 0.8103, 0.4728, 0.8725], ["O", 0.8981, 0.1499, 0.643], ["O", 0.5124, 0.013, 0.9666], ["O", 0.6719, 0.8343, 0.5945], ["Ba", 0.2282, 0.4471, 0.7553]]}, "structure_after_r2scan": {"lattice_angstrom": [[9.228, 5.328, 0.0], [-9.228, 5.328, 0.0], [0.0, 0.0, 48.966]], "sites_fractional": [["Si", 0.9994, 0.4991, 0.5607], ["Si", 0.1622, 0.8362, 0.5602], ["Si", 0.0024, 0.0052, 0.5597], ["Si", 0.1682, 0.335, 0.5609], ["Si", 0.3321, 0.6682, 0.5608], ["Si", 0.3375, 0.1663, 0.5595], ["Si", 0.5006, 0.4982, 0.5598], ["Si", 0.6679, 0.8329, 0.5614], ["Si", 0.4992, 0.996, 0.5607], ["Si", 0.6665, 0.3282, 0.5598], ["Si", 0.8315, 0.6633, 0.5596], ["Si", 0.8298, 0.1635, 0.5592], ["C", 0.164, 0.6668, 0.5474], ["C", 0.3325, 0.9971, 0.5468], ["C", 0.1701, 0.1693, 0.5469], ["C", 0.3329, 0.4999, 0.5475], ["C", 0.4999, 0.8308, 0.5473], ["C", 0.5017, 0.3327, 0.5464], ["C", 0.6652, 0.6654, 0.547], ["C", 0.831, 0.998, 0.5467], ["C", 0.6632, 0.1621, 0.5464], ["C", 0.8319, 0.4965, 0.5469], ["C", 0.9948, 0.8326, 0.5465], ["C", 0.9989, 0.331, 0.5473], ["Si", 0.1666, 0.6671, 0.5089], ["Si", 0.3337, 0.9996, 0.5086], ["Si", 0.168, 0.1679, 0.5086], ["Si", 0.3337, 0.5004, 0.5088], ["Si", 0.5005, 0.8333, 0.5089], ["Si", 0.5008, 0.3338, 0.5083], ["Si", 0.6668, 0.6672, 0.5086], ["Si", 0.8329, 0.9996, 0.5085], ["Si", 0.6661, 0.166, 0.5083], ["Si", 0.8336, 0.4997, 0.5086], ["Si", 0.9994, 0.8335, 0.5084], ["Si", 0.0004, 0.3334, 0.5088], ["C", 0.1667, 0.5, 0.4955], ["C", 0.3333, 0.8333, 0.4955], ["C", 0.1667, 1.0, 0.4955], ["C", 0.3333, 0.3333, 0.4955], ["C", 0.5, 0.6667, 0.4955], ["C", 0.5, 0.1667, 0.4955], ["C", 0.6667, 0.5, 0.4955], ["C", 0.8333, 0.8333, 0.4955], ["C", 0.6667, 1.0, 0.4955], ["C", 0.8333, 0.3333, 0.4955], ["C", 0.0, 0.6667, 0.4955], ["C", 0.0, 0.1667, 0.4955], ["Si", 0.1667, 0.5, 0.4568], ["Si", 0.3333, 0.8333, 0.4568], ["Si", 0.1667, 1.0, 0.4568], ["Si", 0.3333, 0.3333, 0.4568], ["Si", 0.5, 0.6667, 0.4568], ["Si", 0.5, 0.1667, 0.4568], ["Si", 0.6667, 0.5, 0.4568], ["Si", 0.8333, 0.8333, 0.4568], ["Si", 0.6667, 1.0, 0.4568], ["Si", 0.8333, 0.3333, 0.4568], ["Si", 0.0, 0.6667, 0.4568], ["Si", 0.0, 0.1667, 0.4568], ["C", 0.1667, 0.6667, 0.4439], ["C", 0.3333, 0.0, 0.4439], ["C", 0.1667, 0.1667, 0.4439], ["C", 0.3333, 0.5, 0.4439], ["C", 0.5, 0.8333, 0.4439], ["C", 0.5, 0.3333, 0.4439], ["C", 0.6667, 0.6667, 0.4439], ["C", 0.8333, 0.0, 0.4439], ["C", 0.6667, 0.1667, 0.4439], ["C", 0.8333, 0.5, 0.4439], ["C", 0.0, 0.8333, 0.4439], ["C", 0.0, 0.3333, 0.4439], ["Si", 0.1667, 0.6667, 0.4054], ["Si", 0.3333, 0.0, 0.4054], ["Si", 0.1667, 0.1667, 0.4054], ["Si", 0.3333, 0.5, 0.4054], ["Si", 0.5, 0.8333, 0.4054], ["Si", 0.5, 0.3333, 0.4054], ["Si", 0.6667, 0.6667, 0.4054], ["Si", 0.8333, 0.0, 0.4054], ["Si", 0.6667, 0.1667, 0.4054], ["Si", 0.8333, 0.5, 0.4054], ["Si", 0.0, 0.8333, 0.4054], ["Si", 0.0, 0.3333, 0.4054], ["C", 1.0, 0.5, 0.3926], ["C", 0.1667, 0.8333, 0.3926], ["C", 0.0, 0.0, 0.3926], ["C", 0.1667, 0.3333, 0.3926], ["C", 0.3333, 0.6667, 0.3926], ["C", 0.3333, 0.1667, 0.3926], ["C", 0.5, 0.5, 0.3926], ["C", 0.6667, 0.8333, 0.3926], ["C", 0.5, 1.0, 0.3926], ["C", 0.6667, 0.3333, 0.3926], ["C", 0.8333, 0.6667, 0.3926], ["C", 0.8333, 0.1667, 0.3926], ["Si", 1.0, 0.5, 0.354], ["Si", 0.1667, 0.8333, 0.354], ["Si", 0.0, 0.0, 0.354], ["Si", 0.1667, 0.3333, 0.354], ["Si", 0.3333, 0.6667, 0.354], ["Si", 0.3333, 0.1667, 0.354], ["Si", 0.5, 0.5, 0.354], ["Si", 0.6667, 0.8333, 0.354], ["Si", 0.5, 1.0, 0.354], ["Si", 0.6667, 0.3333, 0.354], ["Si", 0.8333, 0.6667, 0.354], ["Si", 0.8333, 0.1667, 0.354], ["C", 0.1667, 0.6667, 0.3411], ["C", 0.3333, 0.0, 0.3411], ["C", 0.1667, 0.1667, 0.3411], ["C", 0.3333, 0.5, 0.3411], ["C", 0.5, 0.8333, 0.3411], ["C", 0.5, 0.3333, 0.3411], ["C", 0.6667, 0.6667, 0.3411], ["C", 0.8333, 0.0, 0.3411], ["C", 0.6667, 0.1667, 0.3411], ["C", 0.8333, 0.5, 0.3411], ["C", 0.0, 0.8333, 0.3411], ["C", 0.0, 0.3333, 0.3411], ["H", 0.1667, 0.6667, 0.3192], ["H", 0.3333, 0.0, 0.3192], ["H", 0.1667, 0.1667, 0.3192], ["H", 0.3333, 0.5, 0.3192], ["H", 0.5, 0.8333, 0.3192], ["H", 0.5, 0.3333, 0.3192], ["H", 0.6667, 0.6667, 0.3192], ["H", 0.8333, 0.0, 0.3192], ["H", 0.6667, 0.1667, 0.3192], ["H", 0.8333, 0.5, 0.3192], ["H", 0.0, 0.8333, 0.3192], ["H", 0.0, 0.3333, 0.3192], ["Si", 0.9967, 0.4985, 0.9996], ["Si", 0.1646, 0.827, 0.0004], ["Si", 0.0027, 0.9991, 0.9986], ["Si", 0.1723, 0.3389, 0.9975], ["Si", 0.3342, 0.6679, 0.9997], ["Si", 0.3341, 0.1689, 0.9985], ["Si", 0.5065, 0.5062, 0.9999], ["Si", 0.6657, 0.8355, 0.9994], ["Si", 0.5021, 0.0022, 0.0003], ["Si", 0.664, 0.3315, 0.0008], ["Si", 0.8352, 0.6694, 0.0003], ["Si", 0.8381, 0.1672, 0.0004], ["C", 0.1648, 0.6621, 0.0132], ["C", 0.3325, 0.9997, 0.012], ["C", 0.1672, 0.1681, 0.0117], ["C", 0.3359, 0.5018, 0.0124], ["C", 0.4992, 0.8346, 0.0131], ["C", 0.4987, 0.3331, 0.0127], ["C", 0.6698, 0.6713, 0.0133], ["C", 0.8351, 0.9989, 0.0125], ["C", 0.6687, 0.167, 0.0131], ["C", 0.8306, 0.4991, 0.013], ["C", 0.0014, 0.8335, 0.0132], ["C", 0.003, 0.3346, 0.0124], ["Si", 0.1665, 0.6658, 0.0513], ["Si", 0.3333, 0.0003, 0.0509], ["Si", 0.1671, 0.1676, 0.0505], ["Si", 0.3338, 0.5004, 0.0508], ["Si", 0.5001, 0.8337, 0.0513], ["Si", 0.4996, 0.3334, 0.0511], ["Si", 0.6677, 0.6682, 0.0513], ["Si", 0.8342, 0.9998, 0.051], ["Si", 0.6674, 0.1669, 0.0514], ["Si", 0.8331, 0.5001, 0.0513], ["Si", 0.0004, 0.834, 0.0513], ["Si", 0.0016, 0.3342, 0.0509], ["C", 0.1667, 0.5, 0.0642], ["C", 0.3333, 0.8333, 0.0642], ["C", 0.1667, 1.0, 0.0642], ["C", 0.3333, 0.3333, 0.0642], ["C", 0.5, 0.6667, 0.0642], ["C", 0.5, 0.1667, 0.0642], ["C", 0.6667, 0.5, 0.0642], ["C", 0.8333, 0.8333, 0.0642], ["C", 0.6667, 1.0, 0.0642], ["C", 0.8333, 0.3333, 0.0642], ["C", 0.0, 0.6667, 0.0642], ["C", 0.0, 0.1667, 0.0642], ["Si", 0.1667, 0.5, 0.1028], ["Si", 0.3333, 0.8333, 0.1028], ["Si", 0.1667, 1.0, 0.1028], ["Si", 0.3333, 0.3333, 0.1028], ["Si", 0.5, 0.6667, 0.1028], ["Si", 0.5, 0.1667, 0.1028], ["Si", 0.6667, 0.5, 0.1028], ["Si", 0.8333, 0.8333, 0.1028], ["Si", 0.6667, 1.0, 0.1028], ["Si", 0.8333, 0.3333, 0.1028], ["Si", 0.0, 0.6667, 0.1028], ["Si", 0.0, 0.1667, 0.1028], ["C", 0.1667, 0.6667, 0.1157], ["C", 0.3333, 0.0, 0.1157], ["C", 0.1667, 0.1667, 0.1157], ["C", 0.3333, 0.5, 0.1157], ["C", 0.5, 0.8333, 0.1157], ["C", 0.5, 0.3333, 0.1157], ["C", 0.6667, 0.6667, 0.1157], ["C", 0.8333, 0.0, 0.1157], ["C", 0.6667, 0.1667, 0.1157], ["C", 0.8333, 0.5, 0.1157], ["C", 0.0, 0.8333, 0.1157], ["C", 0.0, 0.3333, 0.1157], ["Si", 0.1667, 0.6667, 0.1543], ["Si", 0.3333, 0.0, 0.1543], ["Si", 0.1667, 0.1667, 0.1543], ["Si", 0.3333, 0.5, 0.1543], ["Si", 0.5, 0.8333, 0.1543], ["Si", 0.5, 0.3333, 0.1543], ["Si", 0.6667, 0.6667, 0.1543], ["Si", 0.8333, 0.0, 0.1543], ["Si", 0.6667, 0.1667, 0.1543], ["Si", 0.8333, 0.5, 0.1543], ["Si", 0.0, 0.8333, 0.1543], ["Si", 0.0, 0.3333, 0.1543], ["C", 1.0, 0.5, 0.167], ["C", 0.1667, 0.8333, 0.167], ["C", 0.0, 0.0, 0.167], ["C", 0.1667, 0.3333, 0.167], ["C", 0.3333, 0.6667, 0.167], ["C", 0.3333, 0.1667, 0.167], ["C", 0.5, 0.5, 0.167], ["C", 0.6667, 0.8333, 0.167], ["C", 0.5, 1.0, 0.167], ["C", 0.6667, 0.3333, 0.167], ["C", 0.8333, 0.6667, 0.167], ["C", 0.8333, 0.1667, 0.167], ["Si", 1.0, 0.5, 0.2057], ["Si", 0.1667, 0.8333, 0.2057], ["Si", 0.0, 0.0, 0.2057], ["Si", 0.1667, 0.3333, 0.2057], ["Si", 0.3333, 0.6667, 0.2057], ["Si", 0.3333, 0.1667, 0.2057], ["Si", 0.5, 0.5, 0.2057], ["Si", 0.6667, 0.8333, 0.2057], ["Si", 0.5, 1.0, 0.2057], ["Si", 0.6667, 0.3333, 0.2057], ["Si", 0.8333, 0.6667, 0.2057], ["Si", 0.8333, 0.1667, 0.2057], ["C", 0.1667, 0.6667, 0.2186], ["C", 0.3333, 0.0, 0.2186], ["C", 0.1667, 0.1667, 0.2186], ["C", 0.3333, 0.5, 0.2186], ["C", 0.5, 0.8333, 0.2186], ["C", 0.5, 0.3333, 0.2186], ["C", 0.6667, 0.6667, 0.2186], ["C", 0.8333, 0.0, 0.2186], ["C", 0.6667, 0.1667, 0.2186], ["C", 0.8333, 0.5, 0.2186], ["C", 0.0, 0.8333, 0.2186], ["C", 0.0, 0.3333, 0.2186], ["H", 0.1667, 0.6667, 0.2404], ["H", 0.3333, 0.0, 0.2404], ["H", 0.1667, 0.1667, 0.2404], ["H", 0.3333, 0.5, 0.2404], ["H", 0.5, 0.8333, 0.2404], ["H", 0.5, 0.3333, 0.2404], ["H", 0.6667, 0.6667, 0.2404], ["H", 0.8333, 0.0, 0.2404], ["H", 0.6667, 0.1667, 0.2404], ["H", 0.8333, 0.5, 0.2404], ["H", 0.0, 0.8333, 0.2404], ["H", 0.0, 0.3333, 0.2404], ["O", 0.6963, 0.8813, 0.8611], ["O", 0.5294, 0.52, 0.9676], ["In", 0.8052, 0.4941, 0.944], ["O", 0.2432, 0.3602, 0.6714], ["O", 0.2865, 0.9883, 0.6477], ["O", 0.8398, 0.6709, 0.9671], ["O", 0.6555, 0.84, 0.9663], ["O", 0.779, 0.589, 0.6529], ["In", 0.9137, 0.7325, 0.7964], ["Ba", 0.2131, 0.1859, 0.6296], ["O", 0.9975, 0.4922, 0.5938], ["O", 0.3507, 0.1674, 0.5922], ["In", 0.691, 0.6804, 0.6783], ["In", 0.2367, 0.9019, 0.8832], ["Ba", 0.2392, 0.3052, 0.8463], ["In", 0.4867, 0.8393, 0.9411], ["Ba", 0.0391, 0.7513, 0.7199], ["O", 0.9792, 0.4935, 0.9665], ["O", 0.9856, 0.1694, 0.8715], ["O", 0.256, 0.0589, 0.8539], ["O", 0.6468, 0.8018, 0.652], ["O", 0.6786, 0.0094, 0.9162], ["In", 0.2045, 0.9784, 0.9441], ["O", 0.2077, 0.646, 0.7065], ["O", 0.8435, 0.1656, 0.9674], ["In", 0.1321, 0.4576, 0.6849], ["In", 0.6636, 0.4752, 0.6163], ["O", 0.4458, 0.669, 0.9135], ["Ba", 0.1719, 0.7131, 0.6267], ["O", 0.8232, 0.2746, 0.768], ["O", 0.7249, 0.2122, 0.8501], ["O", 0.6989, 0.5332, 0.9124], ["O", 0.4366, 0.8323, 0.7991], ["O", 0.6632, 0.3147, 0.5931], ["Ba", 0.0132, 0.1746, 0.9308], ["O", 0.1701, 0.3432, 0.5946], ["O", 0.405, 0.5781, 0.8461], ["O", 0.3277, 0.8969, 0.9209], ["In", 0.7063, 0.9927, 0.6237], ["Ba", 0.3897, 0.2867, 0.7033], ["In", 0.4709, 0.1194, 0.6211], ["Ba", 0.7834, 0.7919, 0.9295], ["O", 0.5043, 0.493, 0.5932], ["In", 0.482, 0.7439, 0.8745], ["O", 0.9265, 0.944, 0.8052], ["O", 0.9394, 0.2973, 0.7073], ["Ba", 0.167, 0.0829, 0.7715], ["O", 0.3737, 0.846, 0.861], ["O", 0.0089, 0.9923, 0.9653], ["O", 0.7225, 0.6736, 0.7692], ["Ba", 0.6087, 0.753, 0.811], ["O", 0.8216, 0.6495, 0.5929], ["O", 0.1753, 0.2532, 0.7342], ["O", 0.1311, 0.3659, 0.8057], ["O", 0.0239, 0.4542, 0.6498], ["Ba", 0.4235, 0.5904, 0.6292], ["O", 0.5161, 0.3156, 0.6436], ["In", 0.6835, 0.7648, 0.7359], ["O", 0.571, 0.5695, 0.7123], ["In", 0.9863, 0.3151, 0.6164], ["Ba", 0.4693, 0.0661, 0.8281], ["O", 0.8296, 0.3416, 0.9171], ["O", 0.611, 0.0837, 0.6475], ["O", 0.8491, 0.8294, 0.7059], ["O", 0.1558, 0.8055, 0.9676], ["Ba", 0.9682, 0.9141, 0.8584], ["Ba", 0.8787, 0.1702, 0.8113], ["O", 0.0969, 0.7968, 0.7704], ["Ba", 0.756, 0.3311, 0.6695], ["O", 0.6554, 0.32, 0.9669], ["Ba", 0.0032, 0.1031, 0.693], ["Ba", 0.2097, 0.6511, 0.825], ["Ba", 0.4208, 0.4014, 0.9296], ["Ba", 0.1537, 0.6036, 0.9287], ["O", 0.3273, 0.6704, 0.5936], ["O", 0.645, 0.9387, 0.7329], ["O", 0.2499, 0.9907, 0.7178], ["In", 0.7648, 0.0926, 0.8775], ["O", 0.0078, 0.0243, 0.592], ["O", 0.3355, 0.1704, 0.9649], ["O", 0.8194, 0.1598, 0.5925], ["O", 0.6077, 0.214, 0.7159], ["In", 0.69, 0.1709, 0.9432], ["Ba", 0.4176, 0.9393, 0.6856], ["Ba", 0.6453, 0.3816, 0.7632], ["O", 0.5037, 0.9887, 0.5939], ["O", 0.1426, 0.8439, 0.5924], ["Ba", 0.9218, 0.8468, 0.6261], ["O", 0.1016, 0.9784, 0.9088], ["O", 0.334, 0.6749, 0.9667], ["In", 0.7576, 0.1655, 0.7318], ["O", 0.1811, 0.3477, 0.9644], ["O", 0.4338, 0.1657, 0.7816], ["Ba", 0.3895, 0.9276, 0.7563], ["O", 0.0527, 0.6976, 0.8754], ["Ba", 0.8114, 0.4713, 0.8727], ["O", 0.9218, 0.1241, 0.6423], ["O", 0.5122, 0.0117, 0.9665], ["O", 0.672, 0.8301, 0.5949], ["Ba", 0.1237, 0.4306, 0.7544]]}, "definitions": "The barrier for holes is the channel's valence edge less the insulator's, and that for electrons is the insulator's conduction edge less the channel's. By our own rule, the glass's valence edge passes over one filled level for every 20 anions, which in oxides usually puts it 0.2 to 0.7 eV under the highest, and with nitrogen can put it further. Its conduction edge passes over up to as many empty levels that are spread over fewer than ten atoms.", "run_times": ["r²SCAN and HSE06 on the channel's crystal (8 atoms): 8 s on 16 vCPUs (Intel Xeon).", "melt, quench and vibrations of the glass with PET-MAD, 6 runs (99 atoms): 694 to 1,998 s each on 4 vCPUs (AMD EPYC, Intel Xeon).", "r²SCAN relaxation of the glass in the DFT code, 6 runs (99 atoms): 405 to 1,136 s each on 16 vCPUs (Intel Xeon).", "levels of the glass in the DFT code, once with HSE06 and twice with dielectric-dependent PBE0, 6 runs (99 atoms): 442 to 890 s each on 16 vCPUs (Intel Xeon).", "melt and quench of the insulator on the channel with PET-MAD, 10 runs (268 atoms): 1,232 to 2,537 s each on 16 vCPUs (AMD EPYC).", "r²SCAN relaxation of the stack in the DFT code, 10 runs (364 atoms): 293 to 583 s each on 16 vCPUs (Intel Xeon)."]}